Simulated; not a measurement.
{"formula": "CsRbReS4", "space_group": "P2_1/m", "property": "Bader charges", "method": {"name": "r²SCAN+rVV10, with Bader's analysis of the density", "program": "our DFT code", "known_error": "In our tests on over 100 crystals, our DFT code's and VASP's mean charges of an element differed by 0.01 e in the median, and by about 0.3 e at most, in perchlorates, where our DFT code's match a calculation with all the electrons."}, "notes": ["Sites are numbered by element in the order of the structure's list, and are given only where an element's atoms differ by 0.05 e or more.", "A Bader charge is not an oxidation state: in a salt it's usually smaller, and in an alloy it also counts how the atoms share the space.", "Our own script averages the atoms' charges, and gives any maximum of the density on a bond between two like atoms of a non-metal or metalloid to those atoms.", "Electrons between the atoms, as in an electride, count as an atom's unless the density has a maximum there.", "The values leave out spin–orbit coupling.", "The remaining notes are on the crystal's structure and ground state.", "The magnetic orders were compared without spin–orbit coupling, which is strong on Re, and can change which is lowest.", "r²SCAN+rVV10 can give a metal moments that are too large, or that the real one lacks, and can choose the wrong order."], "structure": {"cell": {"a": 6.636, "b": 6.963, "c": 9.94, "beta": 110.92}, "sites": [["Cs", "2e", 0.1137, 0.25, 0.3855], ["Rb", "2e", 0.2912, 0.25, 0.9875], ["Re", "2e", 0.6546, 0.25, 0.7708], ["S", "2e", 0.8067, 0.25, 0.0063], ["S", "2e", 0.8988, 0.25, 0.6723], ["S", "4f", 0.4524, -0.0025, 0.7043]], "relaxed_in": "r²SCAN+rVV10", "starting_structure": "a calculated one from the Alexandria database"}, "values": {"mean_charges_e": {"Cs": 0.83, "Rb": 0.82, "Re": 1.36, "S": -0.75}, "charges_of_unlike_sites_e": {"S1": -0.82, "S2": -0.76, "S3": -0.71}, "mean_basin_volumes_Å3": {"Cs": 37.0, "Rb": 26.7, "Re": 16.8, "S": 33.5}}, "ground_state": {"method": "r²SCAN+rVV10", "program": "our DFT code", "energy_above_hull_meV_per_atom": 14, "magnetic_order": "ferromagnetic"}, "run_times": {"this_property": ["Our DFT code, r²SCAN+rVV10 single point with Bader charges (14 atoms, 224 k-points, spin-polarised): 47 s on 16 vCPUs (AMD EPYC)."]}}